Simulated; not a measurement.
{"formula": "Li4Ba3As4", "space_group": "Immm", "property": "orbital make-up of the electronic states", "method": {"name": "r²SCAN, with Löwdin's projections of the states", "program": "our DFT code", "known_error": "In our tests on 61 crystals, our DFT code and VASP agreed within 0.05 eV on a centre and 1 point on a share nine times in ten, but another choice of orbitals often changes a share by 10 to 60% of itself, and typically moves a centre by 0.1 eV, or by 0.3 for an early metal's d and 0.7 for a metal's p."}, "notes": ["Our DFT code projects the states on free atoms' orbitals, made orthogonal by Löwdin's method, and our own script averages over energy, so counts and shares are approximate.", "A shell's centre is the mean energy of the middle 80% of its filled states, over all its element's atoms, and its marks are the means around their 10% and 90% points. Its count includes its share of the bonds, so a formally empty shell has one too.", "Energies are from the valence-band top, and states are counted down to −17 eV. A shell may have gaps between its marks, so its centre is a mean and needn't be a level. Weight in a distant band can pull a mark far out, and the centre too.", "The shares of the highest filled and the lowest empty state are means over any states that are degenerate with them. Those within 0.3 eV can differ, since a flatter band nearby can outweigh that state.", "The rest of the states lies in shells that aren't named, such as most elements' outer s, or in no orbital, as between the atoms. Most metals' empty p shells aren't projected on, so their neighbours' counts and shares take in part of that weight.", "The empty d shell of Ba is projected on for the shares, and not for the counts.", "The d shell of Ba is wide enough to take in part of the neighbours' states, so its weight in the filled states can be too high.", "These states are calculated without spin–orbit coupling, which would split Ba 5p."], "caution": "The crystal's structure or ground state is in some doubt; see the notes after the results.", "values": {"filled_shells": {"Ba 5p": {"electrons_per_atom": 6.0, "centre_eV": -13.34, "lower_mark_eV": -13.7, "upper_mark_eV": -12.6}, "As 4s": {"electrons_per_atom": 1.7, "centre_eV": -9.64, "lower_mark_eV": -11.8, "upper_mark_eV": -8.6}, "As 4p": {"electrons_per_atom": 4.7, "centre_eV": -1.68, "lower_mark_eV": -3.4, "upper_mark_eV": -0.7}}, "shares_within_0.3_eV_of_the_valence_band_top_percent": {"As 4p": 86, "Ba 5d": 9, "the rest": 4}, "shares_within_0.3_eV_of_the_conduction_band_bottom_percent": {"Ba 5d": 54, "As 4p": 30, "As 4s": 7, "the rest": 9}, "shares_of_the_highest_filled_state_percent": {"As 4p": 94, "Ba 5d": 3, "the rest": 3}, "shares_of_the_lowest_empty_state_percent": {"Ba 5d": 56, "As 4p": 28, "As 4s": 8, "the rest": 8}}, "structure": {"cell": {"a": 4.717, "b": 7.209, "c": 15.751}, "sites": [["Li", "8l", 0, 0.3051, 0.3216], ["Ba", "2a", 0, 0, 0], ["Ba", "4j", 0.5, 0, 0.3689], ["As", "4h", 0, 0.1724, 0.5], ["As", "4i", 0, 0, 0.2127]], "relaxed_in": "r²SCAN", "starting_structure": "a measured one from the Crystallography Open Database"}, "ground_state": {"method": "r²SCAN", "program": "our DFT code", "energy_above_hull_meV_per_atom": 0, "magnetic_order": "none"}, "notes_on_the_results": {"notes": ["The highest energy at which Ba 5p holds most of the states is −13.05 eV, and the next band begins 1.70 eV above that.", "The remaining notes are on the crystal's structure and ground state.", "In r²SCAN, a gap as narrow as this crystal's is often half the real one, or less."]}, "run_times": {"this_property": ["Our DFT code, r²SCAN single point with density of states, 2 runs (11 atoms, 7×7×7 k-mesh, 12×12×12 k-mesh for the density of states): 25 to 31 s each on 16 vCPUs (AMD EPYC).", "Of these, the runs added for the analysis of the shells (methods run: r²SCAN) used 8.3 vCPU-minutes.", "Of these, the runs added for the analysis of the band edges (methods run: r²SCAN) used 6.7 vCPU-minutes.", "A calculation may also rest on runs that weren't added for it."]}}